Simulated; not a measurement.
{"formula": "Sr3P6O6N8", "space_group": "P-3", "property": "point defect", "of": {"defect": "Er on Sr's site", "site": ["Sr", "1a", 0, 0, 0]}, "method": {"name": "r²SCAN supercell at one k-point, searched from several starting structures in PBEsol, corrected for its size, and set against HSE06's band edges, with the 4f electrons of Er held in the core, as many as Er³⁺ has", "program": "VASP 6.6.1, with our DFT code for the band edges and the permittivity, and pydefect 0.10.1 for the correction", "known_error": "This sort of defect wasn't checked systematically, but donors' levels deeper than 0.1 eV were 0.4 eV from measured ones on average, and anion vacancies' 0.6 eV; any level at which the 4f shell of Er gains or loses an electron is missing, and so is any charge that needs one; formation energies were 0.5 eV off for Schottky and Frenkel pairs, nearly all in halides, and a like calculation of neutral oxygen vacancies was 0.8 eV off."}, "notes": ["The 4f electrons of Er are held in the core, so any band edge, level or trapping that they would bring is left out.", "This Er has its usual valence at a charge of +1, so at −1 and −3 the last electrons may be trapped on the host's atoms beside it. Only the nearest neighbours are listed, so longer bonds may be left out. HSE06 often makes so wide a gap too narrow, by a few tenths of an eV or, in the widest, by over 2 eV, so levels may lie further from one edge or both than is given, and one just inside the true gap may be missed. The edges' error also passes into the formation energies of charged states, and of those with a shallow or localised carrier.", "The remaining notes are on the crystal's structure and ground state.", "The gap in r²SCAN is typically 20 to 30% too narrow, by our tests."], "values": {"host_band_gap_eV": 6.01, "stable_charges": [1, -1, -3], "transition_levels": [{"charges": "+1/-1", "above_valence_band_eV": 3.57, "below_conduction_band_eV": 2.44}, {"charges": "-1/-3", "above_valence_band_eV": 4.21, "below_conduction_band_eV": 1.8}], "formation_energy_with_fermi_level_at_valence_band_top_eV": {"+1": -0.77, "0": 3.49, "-1": 6.38, "-2": null, "-3": null}, "formation_energy_with_fermi_level_in_mid_gap_eV": 2.24, "growth_for_these_energies": {"chemical_potentials_from_elements_at_0_K_eV": {"Er": -5.01, "Sr": -3.69}, "in_equilibrium_with": ["elemental P", "solid SrP₂N₄ from the Materials Project", "solid Sr₃(PO₄)₂ from the Materials Project", "solid ErPO₄ from the Materials Project"]}}, "structure": {"cell": {"a": 7.312, "c": 6.031}, "sites": [["Sr", "1a", 0, 0, 0], ["Sr", "2d", "1/3", "2/3", 0.1158], ["P", "6g", 0.176, 0.3982, 0.6104], ["O", "6g", 0.0739, 0.3641, 0.8387], ["N", "2d", "1/3", "2/3", 0.58], ["N", "6g", 0.0275, 0.3302, 0.3942]], "relaxed_in": "r²SCAN", "starting_structure": "a measured one from the Crystallography Open Database"}, "ground_state": {"method": "r²SCAN", "program": "our DFT code", "energy_above_hull_meV_per_atom": 0, "magnetic_order": "none"}, "notes_on_the_results": {"notes": ["Charges from +1 to −3 were calculated, in a supercell of 69 atoms whose images lie 9.5 Å apart. There, at one mean-value k-point, away from Γ, VASP relaxed 21 defect structures with PBEsol, and then, with r²SCAN, the best at each charge that the defect held. A relaxation stops, often at its first step in the second functional, once it is predicted to gain under 4 meV more in the first or 8 meV in the second, and that gain is counted. One that runs out of steps may have up to 50 meV left. The size correction (after Kumagai and Oba) uses a static permittivity of 9.9 to 12.9 by axis. Of two sites it is on the one that is lowest at a charge of +1, by 0.30 eV in PBEsol. Its other charges were started only there, and on another site its levels may differ.", "Aligned by the mean electrostatic potential, HSE06's valence-band top lies 0.63 eV below r²SCAN's, and its conduction-band bottom 0.24 eV above r²SCAN's, whose gap is 5.14 eV with the supercell's settings. Unless it is said below, a deep level stays put while those edges move, so its depth changes by that edge's shift.", "The level (+1/−1) takes more than one electron at once (negative U), and there the charge 0 lies 0.69 eV higher. The level (−1/−3) takes more than one electron at once, but a charge between may be stable, so a negative U isn't shown.", "At a charge of +1, it has 6 O at 2.38 Å, where Sr had 6 O at 2.62 Å. At a charge of −1, it has 6 O at 2.39 to 2.59 Å and 1 P at 2.66 Å, where Sr had 6 O at 2.62 Å, and one P atom has moved 1.1 Å towards the defect's site. At a charge of −3, it has 6 O at 2.32 to 2.69 Å and 2 P at 2.71 Å, where Sr had 6 O at 2.62 Å, and lies 0.3 Å off the site, and 2 P atoms have moved 1.1 to 1.2 Å towards the defect's site.", "By these energies the crystal can't form from N₂ and O₂ at 1000 K and 1 bar (−1.03 eV for N and −1.10 eV for O), so the growth that needs the least of those gases is taken, whether or not it is the best.", "Where this defect's charge is −1, −2 or −3, an atom has left its site, or a carrier lies some way off, so the defect has no clear centre. The size correction's point charge is then put at whichever of several places, among the defect's parts, makes the correction largest. One point charge describes so extended a defect only roughly, so those energies and their levels are less sure.", "With the Fermi level less than 0.77 eV above the valence-band top, or near enough to the conduction-band bottom, its energy is below zero, so it would form until it had pushed the Fermi level back.", "At one or more charges, the potentials at the distant atoms, on which the correction for the supercell's size is aligned, disagree among themselves. So that correction is unusually uncertain there, and the values that it's likeliest to spoil aren't given."]}, "run_times": {"this_property": ["Our DFT code, r²SCAN single point (23 atoms, 4×4×4 k-mesh): 12 s on 4 vCPUs (AMD EPYC).", "Our DFT code, HSE06 single point with band energies (23 atoms, 3×3×3 k-mesh, bands at 2 k-points): 49 s on 16 vCPUs (AMD EPYC).", "Our DFT code, r²SCAN single point with band energies (23 atoms, 80 k-points, bands at 4 k-points): 10 s on 4 vCPUs (AMD EPYC).", "Our DFT code, r²SCAN DFPT Γ-point phonons, permittivity and Born charges with their ground state (23 atoms, 4×4×4 k-mesh, further k-points of its own for the field's response): 53 s on 16 vCPUs (AMD EPYC).", "pydefect, finite-size charge corrections, 22 runs: 2 to 3 s each on 4 vCPUs, summing to 53 s.", "Its runs, timed or not, include those on the perfect crystal, and any on an element, but not those behind its hull of competing phases."]}}